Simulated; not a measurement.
{"formula": "GdMoC2", "space_group": "Pnma", "property": "electric field gradients and quadrupole couplings", "method": {"name": "r²SCAN", "program": "dft", "known_error": "In our tests on 74 crystals, none a known magnet or with a U, 83 quadrupole couplings lay typically 10% from the measured ones, but small ones can be far off, and in four salts with nearly degenerate d orbitals Fe's Mössbauer splittings were mostly 1.6 to 3 times too large."}, "notes": ["The gradients are for atoms at rest. Vzz is the tensor's principal value of largest size. A coupling is the size of eQVzz/h, for the isotope's tabulated quadrupole moment Q (Stone, IAEA, INDC(NDS)-0833, 2021). A site's number counts its element's sites in the structure's order.", "Spin–orbit coupling is left out, which can move the gradients at and beside Gd. In our tests it moved some heavy elements' by next to nothing, and Bi's in Bi₂Se₃ by over half.", "The gradient at Gd is less sure than the known error says: in our tests on three metals, Gd's was 0.4 to 1.6 times the measured one.", "The gradients are those of the magnetic state, whose order, uneven filling of the orbitals or slight distortion can give a site a gradient or an asymmetry that the structure's symmetry forbids. Where it makes a site's atoms differ, the largest is given. An NQR line leaves out the hyperfine field of that order, which would split it.", "The remaining notes are on the crystal's structure and ground state.", "r²SCAN can choose the wrong magnetic order in a metal."], "caution": "Some of these results are doubtful; see the notes after them.", "structure": {"cell": {"a": 5.732, "b": 3.438, "c": 10.771}, "sites": [["Gd", "4c", 0.0861, 0.25, 0.1383], ["Mo", "4c", 0.4052, 0.25, 0.8904], ["C", "4c", 0.157, 0.25, 0.7519], ["C", "4c", 0.2161, 0.25, 0.4795]], "relaxed_in": "r²SCAN", "starting_structure": "a calculated one from the Materials Project"}, "values": {"sites": {"Gd": {"Vzz_1e21_V_per_m2": -4.86, "asymmetry": 0.54, "Vzz_axis": "towards a neighbouring C", "isotope": "155Gd", "quadrupole_coupling_size_MHz": 149, "highest_NQR_line_MHz": 78.1}, "Mo": {"Vzz_1e21_V_per_m2": -6.21, "asymmetry": 0.88, "isotope": "95Mo", "quadrupole_coupling_size_MHz": 3.3, "highest_NQR_line_MHz": 0.891}, "C1": {"Vzz_1e21_V_per_m2": -1.58, "asymmetry": 0.35}, "C2": {"Vzz_1e21_V_per_m2": 1.11, "asymmetry": 0.57}}}, "ground_state": {"method": "r²SCAN", "program": "dft", "energy_above_hull_meV_per_atom": 31, "magnetic_order": "antiferromagnetic", "kind_of_order_is_decided_in_this_method": false}, "notes_on_the_results": {"notes": ["At Mo, C1 and C2, a coarser mesh of k-points may change the gradient by up to a quarter, or by 0.04 × 10²¹ V/m² where it is small.", "Where the asymmetry is near 1, Vzz's sign and axis say little.", "The remaining notes are on the crystal's structure and ground state.", "The magnetic order is undecided, since the lowest states are too close to rank with confidence."]}, "run_times": {"this_property": ["r²SCAN single point with electric field gradients, 2 runs (16 atoms, spin-polarised): 66 s (448 k-points) and 1.8 min (832 k-points) on 16 vCPUs (AMD EPYC)."]}}